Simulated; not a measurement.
{"formula": "Ba4SrO5", "space_group": "I4/m", "property": "Raman spectrum", "method": {"name": "harmonic modes at Γ, from force constants, Born charges and Raman tensors by perturbation theory in r²SCAN, with Placzek's formula for a powder's areas at 532 nm and 300 K, off resonance", "program": "The DFT code, with our own scripts for the modes, their symmetries and their areas", "known_error": "In our tests on 40 insulators, half of 110 measured Raman lines were met within 1.4%, and nine in ten within 7%; the line of largest area was the one that is measured strongest in 8 of 10 crystals (whose spectra we took from memory), and no efficiency was set against a measured one."}, "notes": ["Strongest means of largest area. Widths aren't calculated, and a narrow line may stand taller.", "Only a few kinds of bond are examined in naming a mode's motion, so it may also stretch others.", "The remaining notes are on the crystal's structure and ground state.", "The gap in r²SCAN is typically 20 to 30% too narrow, by our tests."], "caution": "Some of these results are doubtful; see the notes after them.", "structure": {"cell": {"a": 8.648, "c": 5.472}, "sites": [["Ba", "8h", 0.2024, 0.3985, 0], ["Sr", "2a", 0, 0, 0], ["O", "2b", 0, 0, 0.5], ["O", "8h", 0.0953, 0.7137, 0]], "relaxed_in": "r²SCAN", "starting_structure": "a calculated one from the Alexandria database"}, "values": {"lines_allowed_by_symmetry": 10, "strongest_line_cm-1": 292, "strongest_line_percent_of_area": 51, "strongest_line_efficiency_1e-9_per_cm_per_sr": 16, "total_efficiency_1e-9_per_cm_per_sr": 32, "lines": [{"frequency_cm-1": 84, "symmetry": "Ag", "area_percent_of_strongest": 22, "kinetic_energy_and_motion": "Ba 100%"}, {"frequency_cm-1": 85, "symmetry": "Bg", "area_percent_of_strongest": 12, "kinetic_energy_and_motion": "Ba 100%"}, {"frequency_cm-1": 106, "symmetry": "Eg", "area_percent_of_strongest": 9, "kinetic_energy_and_motion": "Ba 99%"}, {"frequency_cm-1": 127, "symmetry": "Bg", "area_percent_of_strongest": 2, "kinetic_energy_and_motion": "Ba 99%"}, {"frequency_cm-1": 129, "symmetry": "Ag", "area_percent_of_strongest": 7, "kinetic_energy_and_motion": "Ba 99%"}, {"frequency_cm-1": 183, "symmetry": "Bg", "area_percent_of_strongest": "<1", "kinetic_energy_and_motion": "O 99%"}, {"frequency_cm-1": 187, "symmetry": "Eg", "area_percent_of_strongest": 14, "kinetic_energy_and_motion": "O 99%; stretches Ba–O"}, {"frequency_cm-1": 198, "symmetry": "Ag", "area_percent_of_strongest": 3, "kinetic_energy_and_motion": "O 100%; stretches Ba–O"}, {"frequency_cm-1": 292, "symmetry": "Ag", "area_percent_of_strongest": 100, "kinetic_energy_and_motion": "O 99%"}, {"frequency_cm-1": 298, "symmetry": "Bg", "area_percent_of_strongest": 25, "kinetic_energy_and_motion": "O 100%; stretches Ba–O"}], "optical_modes_by_where_symmetry_allows_them": {"Raman": "4Ag + 4Bg + 2Eg", "infrared": "3Au + 5Eu", "neither Raman nor infrared": "2Bu"}, "mean_electronic_permittivity": 3.83}, "ground_state": {"method": "r²SCAN", "program": "dft", "energy_above_hull_meV_per_atom": 15, "magnetic_order": "none"}, "notes_on_the_results": {"notes": ["In the vibration at 292 cm⁻¹, with the largest move of an atom taken as 0.1 Å, the first-order changes of length include 0.00 to +0.10 Å for Sr–O (2.61 to 2.74 Å long, and changing most at 2.61) and −0.10 to 0.00 Å for Ba–O (2.72 to 2.88 Å long, and changing most at 2.88).", "For the three strongest lines, the sites with at least 15% of the kinetic energy are: O2 (99%) in the Ag line at 292 cm⁻¹; O2 (100%) in the Bg line at 298 cm⁻¹; Ba (100%) in the Ag line at 84 cm⁻¹. An element's sites are numbered in the structure's order.", "With a least direct gap of only 2.53 eV in r²SCAN, the Raman strengths are rough, and in our test a gap of 1.2 eV gave ZnO the wrong strongest line. They grow fast as a gap narrows, so any error in the gap shows in them, and a laser of 2.33 eV that is near the real gap, or above it, gives other strengths, by resonance.", "A separate calculation of its harmonic spectrum, by frozen waves, found no imaginary mode at its own wavevectors."]}, "run_times": {"this_property": ["r²SCAN DFPT Γ-point phonons, permittivity and Born charges with their ground state (10 atoms, 96 k-points, further k-points of its own for the field's response): 28 s on 16 vCPUs (AMD EPYC).", "r²SCAN DFPT Raman tensors and χ⁽²⁾ with their ground state (10 atoms, 45 k-points, 5×5×5 k-mesh for the density and further k-points of its own for the field's response): 80 s on 16 vCPUs (AMD EPYC).", "Together these used 29 vCPU-minutes."]}}